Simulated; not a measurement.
{"formula": "La2Pt", "space_group": "Pnma", "property": "orbital make-up of the electronic states", "method": {"name": "r²SCAN, with Löwdin's projections of the states", "program": "our DFT code", "known_error": "In our tests on 61 crystals, our DFT code and VASP agreed within 0.05 eV on a centre and 1 point on a share nine times in ten, but another choice of orbitals often changes a share by 10 to 60% of itself, and typically moves a centre by 0.1 eV, or by 0.3 for an early metal's d and 0.7 for a metal's p."}, "notes": ["Our DFT code projects the states on free atoms' orbitals, made orthogonal by Löwdin's method, and our own script averages over energy, so counts and shares are approximate.", "A shell's centre is the mean energy of the middle 80% of its filled states, over all its element's atoms, and its marks are the means around their 10% and 90% points. Its count includes its share of the bonds, so a formally empty shell has one too.", "Energies are from the Fermi level, and states are counted down to −12 eV, or −17 for La 5d. A shell may have gaps between its marks, so its centre is a mean and needn't be a level. Weight in a distant band can pull a mark far out, and the centre too.", "Densities of states are of both spins, and are converged to about 5%, except beside narrow peaks and in dips. Those at the Fermi level are averaged over about 0.1 eV, so beside a steep edge they take in its tail.", "The rest of the states lies in shells that aren't named, such as most elements' outer s, or in no orbital, as between the atoms. Most metals' empty p shells aren't projected on, so their neighbours' counts and shares take in part of that weight.", "The d shell of La is wide enough to take in part of the neighbours' states, so its weight in the filled states and at the Fermi level can be too high.", "The f shell of La is empty in the free atom, so its count is mixed in from other states, and its weight in the filled states and at the Fermi level depends much on the projection.", "These states are calculated without spin–orbit coupling, which would split Pt 5d."], "structure": {"cell": {"a": 7.406, "b": 5.092, "c": 9.209}, "sites": [["La", "4c", 0.0025, 0.25, 0.1648], ["La", "4c", 0.3562, 0.25, 0.903], ["Pt", "4c", 0.2583, 0.25, 0.5772]], "relaxed_in": "r²SCAN", "starting_structure": "a calculated one from the Open Quantum Materials Database"}, "values": {"filled_shells": {"La 5d": {"electrons_per_atom": 2.2, "centre_eV": -1.86, "lower_mark_eV": -4.0, "upper_mark_eV": -0.2}, "La 4f": {"electrons_per_atom": 0.2, "centre_eV": -2.0, "lower_mark_eV": -3.8, "upper_mark_eV": -0.1}, "Pt 5d": {"electrons_per_atom": 8.8, "centre_eV": -3.5, "lower_mark_eV": -3.9, "upper_mark_eV": -3.2}}, "states_at_the_fermi_level_per_eV_per_atom": 1.01, "mean_states_per_eV_per_atom_in_ranges_from_the_fermi_level": {"−1.5 to 0 eV": 0.86, "−0.3 to 0 eV": 1.01, "0 to 0.3 eV": 0.91, "0 to 1.5 eV": 1.24}, "shares_at_the_fermi_level_percent": {"La 5d": 69, "La 4f": 8, "Pt 5d": 7, "the rest": 16}, "states_at_the_fermi_level_per_eV_per_atom_of_its_element": {"La 5d": 1.04, "La 4f": 0.12, "Pt 5d": 0.2}}, "ground_state": {"method": "r²SCAN", "program": "our DFT code", "energy_above_hull_meV_per_atom": 16, "magnetic_order": "none"}, "notes_on_the_results": {"notes": ["Within 1.5 eV of the Fermi level the density of states, per eV and atom and averaged over about 0.1 eV, is highest (2.36) at +1.25 eV. Within 1.5 eV of the Fermi level it is lowest (0.56) at the lower end of that range."]}, "run_times": {"this_property": ["Our DFT code, r²SCAN single point with density of states (12 atoms, 140 k-points, 819-point k-mesh for the density of states): 41 s on 16 vCPUs (AMD EPYC)."]}}